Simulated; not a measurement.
{"material": "amorphous SiO₂/largely crystalline HfO₂ with an oxide layer of 75% Be and 25% Ge", "family": "dipole layers between amorphous silica and largely crystalline hafnia", "design": {"dopant": "Be", "codopant": "Ge", "share": 25}, "added_cations_1e14_per_cm2": {"Be": 5.44, "Ge": 1.81}, "method": "Learned potentials made this structure. NEP89 quenched the two films, and PET-MAD relaxed them, and then, with every mass set to 25 u, melted the middle of the stack at 5000 K, held it at 3200 K for 4.5 ps, cooled it to 1400 K in 9 ps and then to 100 K, and relaxed it. r²SCAN at 500 eV (PAW, Γ point, dipole correction) then relaxed it for up to 12 steps, towards 0.12 eV/Å. Atoms tagged 0 stayed where the potentials put them, and those tagged 2 moved as one body. The undoped stacks' and crystalline oxides' values were calculated beforehand in the DFT code, with the same PAW files. A threshold shift is the vacuum step of a blank, which is the same stack with a layer of HfO₂, less this stack's.", "check_against_measurements": "This method missed its check: for six elements, differences between mean shifts were 0.32 V off, where 0.25 was allowed and predicting no change gives 0.44. That supports a large change's direction, and not its size. The other quantities are unchecked. No measured shift was compared for Be. No measured shift was compared for Ge.", "limits": "There is no silicon channel, gate metal or fixed charge, and the layer was put at the interface by hand. The potentials have no explicit long-range electrostatics. PET-MAD's energies favour large dipoles more than r²SCAN's do, so it probably exaggerates differences between layers. The slab's free faces can set its gap. The melt's height is fixed by an assumed volume for each oxide, which the added thickness mostly repeats.", "note": "This is one small glass. Its step scatters from glass to glass by 0.6 to 1.2 V, depending on the layer, so only the mean of many is a prediction. A state's shares are as the DFT code divides it among the atoms, and another division would give other shares.", "zero_of_the_shifts": "The blank only adds HfO₂ to HfO₂, which should shift nothing, yet its vacuum step lies 0.26 ± 0.05 V from that of the stack with no layer, for an unknown cause. So the zero of these shifts is unsure by about that much, and those from the blank were mostly more negative than the measured ones.", "threshold_shift_of_all_cells_V": {"mean": 0.095, "standard_error": 0.079, "cells": 124, "mean_from_the_stack_with_no_layer": 0.355}, "r2SCAN": {"vacuum_step_hafnia_less_silica_eV": -1.498, "slab_gap_eV": 4.104, "highest_filled_state_shares": {"O": 0.94, "Si": 0.01, "Hf": 0.02, "Be": 0.02, "Ge": 0.0}, "lowest_empty_state_shares": {"O": 0.48, "Si": 0.0, "Hf": 0.29, "Be": 0.01, "Ge": 0.21}, "threshold_shift_V": -0.293, "largest_force_left_eV_per_angstrom": 0.057, "dopants": {"Be": {"effective_coordination_number": 3.11, "oxygen_bond_angstrom": 1.583, "share_of_its_oxygens_on_Si": 0.59, "share_of_its_oxygens_on_Hf": 0.71}, "Ge": {"effective_coordination_number": 3.99, "oxygen_bond_angstrom": 1.754, "share_of_its_oxygens_on_Si": 0.12, "share_of_its_oxygens_on_Hf": 0.88}}, "Si_O_Si_bridges": 39, "oxygens_on_one_Si": 18, "O_O_bonds": 0}, "structure_from_the_learned_potentials": {"cell_angstrom": [10.5, 10.5, 28.0], "elements": "O O Si O Si O Si O O O O Si O Si O O Si O O O O O O Si O O O O Si O O O Si Si Si O O Si O O Si O Si O O Si Si O O Si O Si Si O Si Si O O O O O O O O O O O Si O O Si Si Hf O O Hf O Hf Hf O O O O O O Hf O Hf O O O O O Hf Hf O Hf Hf O O Hf Hf O O Hf Hf Hf O O Hf O Hf O O O O O O Hf Hf O O O Hf O Hf O O O O O O O O O O O O Hf O O O Hf Hf O Be O O Be Be Ge O O Be O O O Ge Be O O Be", "tags": "111000110001001010101111110011110111101001001100010100001011100110110101222222112212222211212222122111211211212111222212121211211121111121121121111111111111111111", "positions_angstrom": [[7.112, 3.231, 10.676], [2.05, 10.388, 12.504], [0.631, 7.407, 11.233], [10.055, 2.446, 9.03], [4.059, 4.326, 6.08], [10.076, 6.903, 7.871], [2.297, 8.406, 15.163], [1.306, 8.978, 18.865], [9.13, 8.247, 5.993], [6.52, 6.773, 7.835], [8.006, 0.011, 5.925], [8.749, 5.29, 14.066], [5.602, 4.932, 6.014], [1.937, 6.441, 5.772], [1.24, 7.042, 9.769], [5.473, 0.71, 6.662], [4.064, 3.512, 11.608], [7.048, 4.171, 8.067], [8.91, 5.071, 9.658], [9.766, 10.467, 7.778], [9.047, 0.657, 10.433], [4.682, 7.117, 11.951], [3.113, 9.062, 10.492], [1.82, 9.951, 10.978], [4.218, 3.395, 9.928], [9.623, 6.808, 11.499], [3.003, 5.303, 5.234], [2.064, 6.485, 7.397], [7.524, 8.013, 14.904], [4.202, 1.995, 12.13], [1.826, 3.287, 9.341], [1.852, 6.825, 15.081], [3.913, 1.186, 6.506], [8.505, 6.442, 10.433], [7.423, 4.386, 9.64], [4.911, 9.566, 12.299], [0.499, 9.016, 11.076], [9.46, 9.825, 6.288], [6.868, 5.85, 10.523], [7.665, 1.368, 8.119], [1.809, 9.397, 6.029], [8.192, 7.823, 9.666], [6.841, 5.403, 7.011], [6.835, 9.361, 8.038], [1.208, 9.659, 15.019], [0.829, 2.22, 10.01], [6.793, 7.977, 8.893], [0.389, 10.054, 5.504], [3.007, 0.001, 5.797], [4.537, 8.526, 11.096], [3.948, 2.685, 5.788], [3.262, 3.138, 8.631], [1.074, 7.456, 8.232], [0.328, 6.162, 5.467], [9.141, 1.09, 8.794], [9.542, 6.713, 6.345], [9.938, 0.52, 13.203], [3.537, 4.511, 7.56], [6.167, 7.925, 14.125], [5.539, 8.273, 9.863], [1.548, 6.837, 12.389], [3.166, 1.264, 7.952], [1.465, 8.93, 7.592], [0.213, 2.413, 11.508], [2.806, 4.259, 12.3], [2.218, 7.992, 5.267], [8.369, 9.421, 14.858], [7.08, 3.424, 12.394], [8.254, 5.712, 6.232], [1.512, 0.733, 10.03], [6.946, 0.243, 7.168], [9.447, 1.416, 11.873], [9.938, 8.771, 22.329], [2.935, 2.274, 20.76], [8.184, 4.678, 22.756], [8.187, 0.864, 21.24], [9.933, 2.276, 20.757], [4.686, 0.864, 21.244], [3.827, 0.576, 13.429], [8.214, 1.083, 19.077], [2.935, 7.522, 20.744], [1.186, 9.916, 22.761], [9.977, 6.264, 17.113], [8.19, 9.92, 22.761], [9.937, 4.994, 20.941], [6.437, 8.773, 22.333], [6.435, 10.249, 20.951], [1.188, 6.11, 21.224], [8.006, 3.505, 18.643], [8.16, 8.883, 18.752], [4.683, 9.919, 22.766], [10.042, 8.955, 17.04], [9.942, 7.522, 20.741], [2.937, 3.527, 22.342], [6.436, 3.53, 22.337], [8.184, 2.234, 22.713], [2.892, 2.285, 18.629], [9.935, 3.528, 22.339], [9.938, 10.248, 20.945], [4.714, 6.4, 19.184], [6.598, 7.606, 18.508], [1.704, 5.297, 13.665], [4.688, 2.232, 22.717], [6.403, 0.267, 17.496], [8.365, 4.957, 17.291], [1.186, 0.863, 21.239], [9.824, 2.295, 18.61], [1.258, 6.436, 18.959], [1.186, 7.474, 22.699], [2.941, 7.699, 18.585], [1.187, 4.672, 22.757], [9.986, 7.7, 18.6], [2.37, 1.501, 16.837], [3.26, 5.93, 17.247], [6.436, 4.995, 20.936], [8.189, 7.48, 22.695], [6.432, 2.275, 20.757], [2.938, 4.992, 20.943], [1.222, 5.1, 17.094], [8.187, 6.113, 21.222], [2.613, 8.677, 16.777], [4.688, 4.676, 22.757], [8.235, 6.336, 19.029], [2.936, 8.771, 22.331], [1.153, 1.166, 19.083], [8.288, 10.072, 16.97], [1.182, 2.229, 22.714], [4.645, 3.549, 18.526], [6.261, 3.034, 13.76], [5.12, 0.888, 14.883], [6.438, 7.525, 20.743], [9.929, 0.921, 17.116], [4.619, 0.996, 19.053], [6.26, 2.857, 16.64], [8.019, 1.209, 15.307], [1.812, 3.854, 18.511], [4.69, 7.479, 22.695], [1.936, 3.992, 15.477], [6.458, 2.134, 18.498], [2.936, 10.247, 20.948], [2.145, 1.478, 14.272], [4.825, 8.784, 18.473], [4.687, 6.111, 21.222], [1.127, 10.235, 17.238], [7.91, 4.81, 12.737], [1.1, 0.288, 13.773], [6.287, 5.733, 17.341], [8.537, 6.872, 14.363], [5.173, 10.248, 18.242], [8.753, 0.295, 14.26], [4.72, 5.166, 17.89], [10.105, 3.786, 17.297], [8.184, 2.154, 12.532], [2.132, 2.393, 15.497], [3.579, 8.8, 14.265], [5.402, 4.42, 11.996], [8.194, 4.548, 15.378], [6.455, 1.995, 15.137], [5.601, 5.909, 11.61], [10.309, 4.96, 13.789], [7.268, 8.077, 16.556], [4.881, 8.328, 13.479]]}, "structure_after_r2SCAN": {"cell_angstrom": [10.5, 10.5, 28.0], "elements": "O O Si O Si O Si O O O O Si O Si O O Si O O O O O O Si O O O O Si O O O Si Si Si O O Si O O Si O Si O O Si Si O O Si O Si Si O Si Si O O O O O O O O O O O Si O O Si Si Hf O O Hf O Hf Hf O O O O O O Hf O Hf O O O O O Hf Hf O Hf Hf O O Hf Hf O O Hf Hf Hf O O Hf O Hf O O O O O O Hf Hf O O O Hf O Hf O O O O O O O O O O O O Hf O O O Hf Hf O Be O O Be Be Ge O O Be O O O Ge Be O O Be", "tags": "111000110001001010101111110011110111101001001100010100001011100110110101222222112212222211212222122111211211212111222212121211211121111121121121111111111111111111", "positions_angstrom": [[7.24, 3.167, 10.622], [2.229, 10.291, 12.398], [0.675, 7.369, 11.218], [10.055, 2.446, 9.03], [4.059, 4.326, 6.08], [10.076, 6.903, 7.871], [2.592, 8.259, 15.001], [1.666, 8.746, 18.689], [9.13, 8.247, 5.993], [6.52, 6.773, 7.835], [8.006, 0.011, 5.925], [8.972, 5.141, 13.923], [5.602, 4.932, 6.014], [1.937, 6.441, 5.772], [1.255, 7.005, 9.75], [5.473, 0.71, 6.662], [4.207, 3.407, 11.502], [7.048, 4.171, 8.067], [8.967, 5.076, 9.598], [9.766, 10.467, 7.778], [9.115, 0.605, 10.407], [4.762, 7.065, 11.917], [3.136, 8.979, 10.389], [1.875, 9.895, 10.894], [4.31, 3.307, 9.834], [9.663, 6.788, 11.477], [3.003, 5.303, 5.234], [2.064, 6.485, 7.397], [7.803, 7.902, 14.745], [4.403, 1.902, 12.027], [1.865, 3.261, 9.307], [2.156, 6.681, 14.938], [3.913, 1.186, 6.506], [8.552, 6.432, 10.398], [7.495, 4.362, 9.616], [5.06, 9.508, 12.127], [0.549, 8.981, 11.06], [9.46, 9.825, 6.288], [6.931, 5.806, 10.499], [7.665, 1.368, 8.119], [1.809, 9.397, 6.029], [8.186, 7.829, 9.682], [6.841, 5.403, 7.011], [6.835, 9.361, 8.038], [1.499, 9.51, 14.88], [0.868, 2.191, 9.962], [6.793, 7.977, 8.893], [0.389, 10.054, 5.504], [3.007, 0.001, 5.797], [4.545, 8.448, 11.014], [3.948, 2.685, 5.788], [3.291, 3.099, 8.588], [1.074, 7.456, 8.232], [0.328, 6.162, 5.467], [9.141, 1.09, 8.794], [9.542, 6.713, 6.345], [10.142, 0.445, 13.116], [3.537, 4.511, 7.56], [6.481, 7.881, 13.894], [5.486, 8.164, 9.766], [1.638, 6.786, 12.326], [3.166, 1.264, 7.952], [1.465, 8.93, 7.592], [0.294, 2.386, 11.468], [2.917, 4.132, 12.146], [2.218, 7.992, 5.267], [8.7, 9.276, 14.727], [7.225, 3.337, 12.327], [8.254, 5.712, 6.232], [1.537, 0.692, 9.976], [6.946, 0.243, 7.168], [9.573, 1.348, 11.834], [10.308, 8.527, 22.116], [3.304, 2.03, 20.547], [8.553, 4.434, 22.542], [8.557, 0.62, 21.027], [10.303, 2.032, 20.544], [5.055, 0.62, 21.03], [4.032, 0.466, 13.304], [8.596, 0.839, 18.829], [3.305, 7.278, 20.531], [1.556, 9.672, 22.548], [10.315, 6.07, 16.91], [8.559, 9.676, 22.548], [10.307, 4.75, 20.728], [6.807, 8.528, 22.12], [6.805, 10.004, 20.738], [1.558, 5.865, 21.01], [8.364, 3.259, 18.429], [8.499, 8.649, 18.591], [5.053, 9.675, 22.553], [10.376, 8.781, 16.897], [10.311, 7.278, 20.528], [3.307, 3.283, 22.129], [6.806, 3.286, 22.124], [8.554, 1.99, 22.5], [3.247, 2.098, 18.436], [10.305, 3.284, 22.126], [10.308, 10.004, 20.732], [5.072, 6.175, 18.977], [6.928, 7.389, 18.318], [1.897, 5.187, 13.522], [5.058, 1.988, 22.504], [6.726, 0.063, 17.322], [8.712, 4.748, 17.112], [1.556, 0.619, 21.026], [10.202, 2.091, 18.39], [1.613, 6.212, 18.754], [1.556, 7.229, 22.486], [3.3, 7.491, 18.382], [1.557, 4.428, 22.544], [10.333, 7.485, 18.407], [2.703, 1.355, 16.651], [3.607, 5.696, 17.051], [6.806, 4.751, 20.722], [8.559, 7.236, 22.482], [6.802, 2.03, 20.544], [3.308, 4.748, 20.73], [1.546, 4.9, 16.949], [8.557, 5.868, 21.008], [2.961, 8.514, 16.602], [5.058, 4.432, 22.544], [8.588, 6.109, 18.829], [3.306, 8.526, 22.118], [1.517, 0.917, 18.878], [8.625, 9.907, 16.862], [1.552, 1.985, 22.501], [4.976, 3.366, 18.409], [6.398, 2.985, 13.694], [5.373, 0.726, 14.716], [6.808, 7.281, 20.53], [10.288, 0.753, 16.881], [4.952, 0.775, 18.856], [6.471, 2.685, 16.503], [8.242, 1.072, 15.186], [2.089, 3.616, 18.365], [5.06, 7.235, 22.482], [2.216, 3.858, 15.295], [6.795, 1.916, 18.311], [3.306, 10.003, 20.735], [2.354, 1.369, 14.137], [5.165, 8.575, 18.3], [5.057, 5.867, 21.009], [1.47, 10.045, 17.074], [8.074, 4.717, 12.623], [1.326, 0.188, 13.667], [6.643, 5.526, 17.145], [8.783, 6.711, 14.27], [5.494, 10.037, 18.038], [9.001, 0.174, 14.172], [5.078, 4.945, 17.676], [10.44, 3.585, 17.083], [8.299, 2.054, 12.498], [2.401, 2.272, 15.348], [3.856, 8.68, 14.107], [5.496, 4.352, 11.927], [8.474, 4.332, 15.215], [6.683, 1.854, 14.987], [5.668, 5.842, 11.56], [10.52, 4.808, 13.611], [7.54, 7.935, 16.389], [5.141, 8.228, 13.304]]}, "run_times": ["melt and quench of 2 cells with the learned potential PET-MAD, 64 runs (162 atoms): 2,275 to 5,627 s each on 4 vCPUs (AMD EPYC, Intel Xeon).", "r²SCAN relaxation, 128 runs (162 atoms): 109 to 960 s each on 16 vCPUs (AMD EPYC, Intel Xeon).", "HSE06 single point, 4 runs (162 atoms): 334 to 816 s each on 16 vCPUs (AMD EPYC, Intel Xeon)."]}